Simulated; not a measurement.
{"formula": "Cu2MgSbS4", "space_group": "I-42m", "property": "orbital make-up of the electronic states", "method": {"name": "r²SCAN, with Löwdin's projections of the states", "program": "our DFT code", "known_error": "In our tests on 61 crystals, our DFT code and VASP agreed within 0.05 eV on a centre and 1 point on a share nine times in ten, but another choice of orbitals often changes a share by 10 to 60% of itself, and typically moves a centre by 0.1 eV, or by 0.3 for an early metal's d and 0.7 for a metal's p."}, "notes": ["Our DFT code projects the states on free atoms' orbitals, made orthogonal by Löwdin's method, and our own script averages over energy, so counts and shares are approximate.", "A shell's centre is the mean energy of the middle 80% of its filled states, over all its element's atoms, and its marks are the means around their 10% and 90% points. Its count includes its share of the bonds, so a formally empty shell has one too.", "Energies are from the Fermi level, and states are counted down to −12 eV, or −17 for Sb 5s, Sb 5p and S 3p. A shell may have gaps between its marks, so its centre is a mean and needn't be a level. Weight in a distant band can pull a mark far out, and the centre too.", "Densities of states are of both spins, and are converged to about 5%, except beside narrow peaks and in dips. Those at the Fermi level are averaged over about 0.1 eV, so beside a steep edge they take in its tail.", "The rest of the states lies in shells that aren't named, such as most elements' outer s, or in no orbital, as between the atoms. Most metals' empty p shells aren't projected on, so their neighbours' counts and shares take in part of that weight.", "These states are calculated without spin–orbit coupling, which would split Sb 5p."], "values": {"filled_shells": {"Cu 3d": {"electrons_per_atom": 9.7, "centre_eV": -2.24, "lower_mark_eV": -4.2, "upper_mark_eV": -1.1}, "Sb 5s": {"electrons_per_atom": 1.8, "centre_eV": -9.57, "lower_mark_eV": -14.7, "upper_mark_eV": -1.3}, "Sb 5p": {"electrons_per_atom": 2.4, "centre_eV": null, "lower_mark_eV": null, "upper_mark_eV": -2.1}, "S 3p": {"electrons_per_atom": 4.9, "centre_eV": -4.05, "lower_mark_eV": -5.9, "upper_mark_eV": -1.1}}, "states_at_the_fermi_level_per_eV_per_atom": 0.43, "mean_states_per_eV_per_atom_in_ranges_from_the_fermi_level": {"−1.5 to 0 eV": 0.66, "−0.3 to 0 eV": 0.34, "0 to 0.3 eV": 0.42, "0 to 1.5 eV": 0.11}, "shares_at_the_fermi_level_percent": {"S 3p": 62, "Cu 3d": 17, "Sb 5s": 15, "Sb 5p": 1, "the rest": 5}, "states_at_the_fermi_level_per_eV_per_atom_of_its_element": {"Cu 3d": 0.3, "Sb 5s": 0.52, "Sb 5p": 0.037, "S 3p": 0.52}}, "structure": {"cell": {"a": 5.576, "c": 10.96}, "sites": [["Cu", "4d", 0, 0.5, 0.25], ["Mg", "2a", 0, 0, 0], ["Sb", "2b", 0, 0, 0.5], ["S", "8i", 0.2417, 0.2417, 0.1407]], "relaxed_in": "r²SCAN", "starting_structure": "a calculated one from the Alexandria database"}, "ground_state": {"method": "r²SCAN", "program": "our DFT code", "energy_above_hull_meV_per_atom": 121, "magnetic_order": "none"}, "notes_on_the_results": {"notes": ["Part of Sb 5p lies far down, among the s bands, which pull its lower mark down to −13.4 eV, and can pull its centre too, which comes out at −5.72 eV, so neither is given as a value.", "Within 1.5 eV of the Fermi level the density of states, per eV and atom and averaged over about 0.1 eV, is highest (1.17) at −1.45 eV. It stays above half of that from −2.53 to −0.68 eV, which reaches beyond those 1.5 eV. Unaveraged, it is under 0.002, as in a gap or a very light band, from about +0.27 to +1.27 eV."]}, "run_times": {"this_property": ["Our DFT code, r²SCAN single point with density of states (8 atoms, 7×7×7 k-mesh, 13×13×13 k-mesh for the density of states): 34 s on 16 vCPUs (Intel Xeon)."]}}